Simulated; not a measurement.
{"formula": "LiTaO3", "space_group": "R3c", "property": "point defect", "of": {"defect": "Mg on Li's site"}, "method": {"name": "r²SCAN supercell at one k-point, searched from several starting structures in PBEsol, corrected for its size, and set against HSE06's band edges, with the energies of the states that are stable or nearly so from a larger supercell of 190 atoms", "program": "VASP 6.6.1, with our DFT code for the band edges and the permittivity, and pydefect 0.10.1 for the correction", "known_error": "Twenty donors' levels were 0.15 eV from measured ones on average, but the seven deeper than 0.1 eV were 0.4 off and the worst 1.4; formation energies were 0.5 eV off for Schottky and Frenkel pairs, nearly all in halides, and a like calculation of neutral oxygen vacancies was 0.8 eV off; those tests had no larger supercell."}, "notes": ["Charges from +1 to −1 were calculated, in a supercell of 80 atoms whose images lie 10.3 Å apart. There, at one mean-value k-point, away from Γ, VASP relaxed ten defect structures with PBEsol, and then, with r²SCAN, the best at each charge that the defect held. A relaxation stops, often at its first step in the second functional, once it is predicted to gain under 4 meV more in the first or 8 meV in the second, and that gain is counted. One that runs out of steps may have up to 50 meV left. The size correction (after Kumagai and Oba) uses a static permittivity of 33 to 39 by axis.", "Only the nearest neighbours are listed, so longer bonds may be left out. In such a compound of Ta, HSE06's gap may be too wide as well as too narrow, and the levels' depths err with it. The edges' error also passes into the formation energies of charged states, and of those with a shallow or localised carrier.", "The remaining notes are on the crystal's structure and ground state.", "In a wide-gap oxide of Ti, V, Nb, Ta, Mo or W, the gap in r²SCAN is typically 0 to 15% below the measured edge of absorption, by our tests.", "With spin–orbit coupling a gap in r²SCAN is usually too narrow, so it needn't be nearer the real one than the gap without."], "caution": "Some of these results are doubtful; see the notes after them.", "structure": {"cell": {"a": 5.136, "c": 13.8}, "sites": [["Li", "6a", 0, 0, 0], ["Ta", "6a", 0, 0, 0.2168], ["O", "18b", 0.0471, 0.3437, 0.2856]], "relaxed_in": "r²SCAN", "starting_structure": "a measured one from the Crystallography Open Database"}, "values": {"host_band_gap_eV": 5.38, "stable_charges": [1], "further_charges_may_be_stable": true, "transition_levels": [], "formation_energy_with_fermi_level_at_valence_band_top_eV": {"+1": -4.34}, "formation_energy_with_fermi_level_in_mid_gap_eV": -1.64, "growth_for_these_energies": {"favours_the_defect": "most", "chemical_potentials_from_elements_at_0_K_eV": {"Mg": -1.7, "Li": -1.47}, "in_equilibrium_with": ["solid LiTaO₂ (structure by analogy)", "solid Mg₄Ta₂O₉ from the Materials Project", "solid MgTa₂O₆ from the Materials Project"]}}, "ground_state": {"method": "r²SCAN", "program": "our DFT code", "energy_above_hull_meV_per_atom": 0, "magnetic_order": "none"}, "notes_on_the_results": {"notes": ["Aligned by the mean electrostatic potential, HSE06's valence-band top lies 0.73 eV below r²SCAN's, and its conduction-band bottom 0.31 eV above r²SCAN's, whose gap is 4.35 eV with the supercell's settings. These values leave out spin–orbit coupling, which narrows the ground state's gap by 0.13 eV. Unless it is said below, a deep level stays put while those edges move, so its depth changes by that edge's shift.", "With r²SCAN, VASP also relaxed the states that are stable or nearly so in a larger supercell, of 190 atoms whose images lie 13.7 Å apart, and corrected them likewise. That changed their energies by −0.01 eV at +1 and −0.07 eV at 0 with the electron trapped. The results include those changes, while the structures, the relaxation that follows a capture and any other state's energy are the first cell's. Counting from the valence-band top, the first cell alone gave (+1/0) at 5.18 eV. Not all of that is settled.", "It isn't known whether the defect can turn negative.", "At a charge of +1, it has 6 O at 2.03 to 2.16 Å, where Li had 6 O at 2.04 to 2.27 Å. At a charge of 0 the defect has the localised electron. 55% of its orbital is on one Ta, with 18% in all on two more Ta nearby. The first Ta's 6 bonds to O, of 1.91 to 2.07 Å, lengthen by between 0.00 and 0.10 Å.", "The following capture's numbers are only for information, and aren't settled, since the energy of one of its two charges isn't. At a charge of 0 the defect can capture a hole from the valence-band top, which frees 5.12 eV. The atoms then move, by 1.5 amu^½ Å in mass-weighted distance, and give 0.82 eV to phonons, so the emission peaks at 4.30 eV. Of that relaxation, 0.32 eV is the correction for the cell's size, mostly for the ions' polarisation beyond it. The motion and its forces are only those within the cell. By the forces that set off that motion, the phonons' mean energy is 87 meV, and so the Huang–Rhys factor is 9.4. That makes the band 0.63 eV wide at half its height in the cold, and 0.65 eV at 300 K. The two states' parabolas cross 5.7 eV up, which is the classical barrier to capture without light. Any error in HSE06's gap passes into these energies.", "An electron traps itself beside it by 0.26 eV, and in the perfect crystal by perhaps 0.17 eV, so the defect hardly binds it, and the energy and levels at a charge of 0 aren't counted.", "These numbers aren't settled, and are only for information. With the Fermi level at the valence-band top, the formation energy came out at 0.79 eV at a charge of 0. A localised carrier's energy is from an orbital of the distorted cell without it, and moves with its band edge from r²SCAN to HSE06. Counted from the valence-band top, the runs put the level (+1/0) at 5.12 eV.", "O₂ is taken as no richer than at 1000 K and 1 bar, and all else is at 0 K. With the Fermi level less than 4.34 eV above the valence-band top its energy is below zero, so it would form until it had pushed the Fermi level back.", "The remaining notes are on the crystal's structure and ground state.", "Learned potentials relaxed some other structures of this formula and put them higher, and DFT didn't calculate them, so one may still be lower."]}, "run_times": {"this_property": ["Our DFT code, r²SCAN single point (10 atoms, 108 k-points): 4 s on 4 vCPUs (Intel Xeon 6975P-C).", "Our DFT code, HSE06 single point with band energies (10 atoms, 4×4×4 k-mesh, bands at 3 k-points): 14 s on 16 vCPUs (Intel Xeon).", "Our DFT code, r²SCAN single point with band energies (10 atoms, 6×6×6 k-mesh, bands at 4 k-points): 6 s on 4 vCPUs (AMD EPYC 9R45).", "Our DFT code, r²SCAN DFPT Γ-point phonons, permittivity and Born charges with their ground state (10 atoms, 108 k-points, 108-point k-mesh for the density and further k-points of its own for the field's response): 42 s on 4 vCPUs (Intel Xeon Platinum 8259CL).", "pydefect, finite-size charge corrections, 17 runs: 2 to 3 s each on 4 vCPUs (AMD EPYC), summing to 36 s.", "Its runs, timed or not, include those on the perfect crystal, and any on an element, but not those behind its hull of competing phases."]}}